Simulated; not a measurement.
{"formula": "Ba2Zn17", "space_group": "R-3m", "property": "electric field gradients and quadrupole couplings", "method": {"name": "r²SCAN", "program": "dft", "known_error": "In our tests on 74 crystals, 83 quadrupole couplings of various elements lay typically 10% from the measured ones, and within 25% four times in five, though small ones can be far off."}, "notes": ["The gradients are for atoms at rest. Vzz is the tensor's principal value of largest size. A coupling is the size of eQVzz/h, for the isotope's tabulated quadrupole moment Q (Stone, IAEA, INDC(NDS)-0833, 2021). A site's number counts its element's sites in the structure's order."], "caution": "Some of these results are doubtful; see the notes after them.", "values": {"sites": {"Ba": {"Vzz_1e21_V_per_m2": null}, "Zn1": {"Vzz_1e21_V_per_m2": -1.7, "asymmetry": 0.0, "Vzz_axis": "along c (towards a neighbouring Zn)", "isotope": "67Zn", "quadrupole_coupling_size_MHz": 5.03, "highest_NQR_line_MHz": 1.51}, "Zn2": {"Vzz_1e21_V_per_m2": -1.73, "asymmetry": 0.65, "Vzz_axis": "at 36° to its shortest bond (to Zn)", "isotope": "67Zn", "quadrupole_coupling_size_MHz": 5.1, "highest_NQR_line_MHz": 1.43}, "Zn3": {"Vzz_1e21_V_per_m2": -3.38, "asymmetry": 0.85, "Vzz_axis": "at 31° to its shortest bond (to Zn)", "isotope": "67Zn", "quadrupole_coupling_size_MHz": 9.97, "highest_NQR_line_MHz": 2.7}, "Zn4": {"Vzz_1e21_V_per_m2": -0.84, "asymmetry": 0.25, "Vzz_axis": "at right angles to c", "isotope": "67Zn", "quadrupole_coupling_size_MHz": 2.47, "highest_NQR_line_MHz": 0.733}}}, "structure": {"cell": {"a": 9.239, "c": 13.473}, "sites": [["Ba", "6c", 0, 0, 0.3417], ["Zn", "6c", 0, 0, 0.0971], ["Zn", "9d", 0.5, 0, 0.5], ["Zn", "18f", 0.2808, 0, 0], ["Zn", "18h", 0.1643, 0.8357, 0.1742]], "relaxed_in": "r²SCAN", "starting_structure": "a calculated one from the Alexandria database"}, "ground_state": {"method": "r²SCAN", "program": "dft", "energy_above_hull_meV_per_atom": 75, "magnetic_order": "none"}, "notes_on_the_results": {"notes": ["In 10²¹ V/m², Vzz comes out as +0.38 (asymmetry 0.00) at Ba. That isn't given as a value, since it changes much with the k-points.", "At Zn4, a coarser mesh of k-points changes the gradient by 13%.", "Where the asymmetry is near 1, Vzz's sign and axis say little."]}, "run_times": {"this_property": ["r²SCAN single point with electric field gradients, 2 runs (19 atoms): 7 s (7×7×7 k-mesh) and 34 s (9×9×9 k-mesh) on 16 vCPUs."]}}